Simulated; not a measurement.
{"formula": "AuSnSbTe3", "space_group": "P2_1/m", "property": "refractive index and optical absorption", "method": {"name": "r²SCAN+rVV10 by independent particles, moved to HSE06's gap, without excitons, local fields, phonons or spin–orbit coupling", "program": "dft", "known_error": "In our tests on 54 crystals with direct gaps over 1.2 eV, it missed the refractive index measured below the gap by 3% on average, while Abbe numbers were about a quarter too high, and absorption near the edge was often only half the measured."}, "notes": ["If p, d or f levels of Au, Sb and Te form a band edge, spin–orbit coupling mixes them, which can shrink the spread between polarisations.", "Coordinates of k are in the reciprocal axes of the conventional cell.", "The remaining notes are on the crystal's structure and ground state.", "Without spin–orbit coupling, a narrow gap in r²SCAN+rVV10 of a compound of Sb, Te, Hg or Tl can be too wide as well as too narrow."], "caution": "Some of these results are doubtful; see the notes after them.", "values": {"refractive_index_at_long_wavelengths": 5.26, "electronic_permittivity": 27.7, "refractive_index_at_589_nm": 4.71, "refractive_index_at_589_nm_by_polarisation": {"along b": 4.72, "nearly perpendicular to the bc plane": 4.25, "at 7° from c": 5.49}, "birefringence_at_long_wavelengths": 1.301, "birefringence_at_589_nm": 1.24, "abbe_number": null, "onset_of_direct_absorption_at_1_per_μm_eV": 0.89, "onset_above_band_gap_eV": 0.3, "onset_of_direct_absorption_at_10_per_μm_eV": 1.2, "direct_absorption_at_589_nm_per_μm": 78, "efficiency_of_an_ideal_solar_cell_0.5_μm_thick_by_direct_absorption_percent": 15.1}, "structure": {"cell": {"a": 8.457, "b": 4.308, "c": 10.024, "beta": 101.34}, "sites": [["Au", "2e", 0.0767, 0.25, 0.082], ["Sn", "2e", 0.1768, 0.25, 0.804], ["Sb", "2e", 0.6659, 0.25, 0.638], ["Te", "2e", 0.0777, 0.25, 0.3579], ["Te", "2e", 0.5869, 0.25, 0.3426], ["Te", "2e", 0.7152, 0.25, 0.9688]], "relaxed_in": "r²SCAN+rVV10", "starting_structure": "a calculated one from the Alexandria database"}, "ground_state": {"method": "r²SCAN+rVV10", "program": "dft", "energy_above_hull_meV_per_atom": 84, "magnetic_order": "none"}, "notes_on_the_results": {"notes": ["Every transition is moved up by 0.32 eV, which makes the least direct gap 0.87 eV, as in HSE06. The band gap in HSE06 is 0.59 eV, and without phonons nothing is absorbed between the two.", "The transition across r²SCAN+rVV10's least direct gap, at a point near k = (0, 0.05, 0), is allowed: its Kane energy 2|p|²/m is 1.68 eV, as a mean over polarisations.", "Some polarisation reaches 1 per μm at 0.87 eV, and at 1.17 eV all of them do, a spread of 0.30 eV. The first polarisation lies along b and the last at 37° from c, 90° apart.", "Up to 8 eV, the mean ε₂, smoothed by 0.1 eV, has a peak of 42 at 1.7 eV.", "Light of 589 nm lies above the direct gap, so the index there is the real part of a complex one, which we haven't tested and which can change fast with the wavelength. The mean index doesn't rise from 656 nm to 486, where it is 5.47 and 4.11, so it has no Abbe number.", "Sunlight (AM1.5G) offers 62.7 mA/cm² above the band gap of 0.59 eV, of which a film 500 nm thick on a mirror, with no reflection at its front, absorbs 51.6 by direct transitions. With only the radiative loss of a perfect absorber with that gap, a film's efficiency would be 15.1%.", "Spin–orbit coupling, which is left out, narrows the least direct gap by 0.09 eV, and may move the onsets by as much.", "The onsets share the error of HSE06's gap. In our tests on 27 semiconductors to which it gave under 1 eV, HSE06 missed the measured gap by 0.2 eV on average."]}, "run_times": {"this_property": ["HSE06 single point with band energies (12 atoms, 48 k-points, bands at 13 k-points): 52 s on 16 vCPUs (AMD EPYC).", "r²SCAN+rVV10 single point with independent-particle optics (12 atoms, 96 k-points, 48-point k-mesh for the optics, 159 bands, k·p interpolation between the k-points): 36 s on 16 vCPUs (AMD EPYC).", "r²SCAN+rVV10 single point with independent-particle optics (12 atoms, 96 k-points, 1 k-point for the optics, 20 empty bands): 10 s on 16 vCPUs (AMD EPYC).", "Together these used 26 vCPU-minutes."]}}